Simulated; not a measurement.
{"formula": "MgNiRh", "space_group": "Imma", "property": "orbital make-up of the electronic states", "method": {"name": "r²SCAN, with Löwdin's projections of the states", "program": "our DFT code", "known_error": "In our tests on 61 crystals, our DFT code and VASP agreed within 0.05 eV on a centre and 1 point on a share nine times in ten, but another choice of orbitals often changes a share by 10 to 60% of itself, and typically moves a centre by 0.1 eV, or by 0.3 for an early metal's d and 0.7 for a metal's p."}, "notes": ["Our DFT code projects the states on free atoms' orbitals, made orthogonal by Löwdin's method, and our own script averages over energy, so counts and shares are approximate.", "A shell's centre is the mean energy of the middle 80% of its filled states, over all its element's atoms, and its marks are the means around their 10% and 90% points. Its count includes its share of the bonds, so a formally empty shell has one too.", "Energies are from the Fermi level, and states are counted down to −12 eV. A shell may have gaps between its marks, so its centre is a mean and needn't be a level. Weight in a distant band can pull a mark far out, and the centre too.", "Densities of states are of both spins, and are converged to about 5%, except beside narrow peaks and in dips. Those at the Fermi level are averaged over about 0.1 eV, so beside a steep edge they take in its tail.", "The rest of the states lies in shells that aren't named, such as most elements' outer s, or in no orbital, as between the atoms. Most metals' empty p shells aren't projected on, so their neighbours' counts and shares take in part of that weight."], "values": {"filled_shells": {"Ni 3d": {"electrons_per_atom": 8.9, "centre_eV": -1.87, "lower_mark_eV": -3.7, "upper_mark_eV": -0.6}, "Rh 4d": {"electrons_per_atom": 8.6, "centre_eV": -2.65, "lower_mark_eV": -4.6, "upper_mark_eV": -0.6}}, "states_at_the_fermi_level_per_eV_per_atom": 0.64, "mean_states_per_eV_per_atom_in_ranges_from_the_fermi_level": {"−1.5 to 0 eV": 1.49, "−0.3 to 0 eV": 0.71, "0 to 0.3 eV": 0.63, "0 to 1.5 eV": 0.56}, "shares_at_the_fermi_level_percent": {"Ni 3d": 45, "Rh 4d": 42, "the rest": 13}, "states_at_the_fermi_level_per_eV_per_atom_of_its_element": {"Ni 3d": 0.86, "Rh 4d": 0.81}}, "structure": {"cell": {"a": 4.769, "b": 5.156, "c": 6.949}, "sites": [["Mg", "4e", 0, 0.25, 0.624], ["Ni", "4c", 0.25, 0.25, 0.25], ["Rh", "4a", 0, 0, 0]], "relaxed_in": "r²SCAN", "starting_structure": "a calculated one from the Alexandria database"}, "ground_state": {"method": "r²SCAN", "program": "our DFT code", "energy_above_hull_meV_per_atom": 62, "magnetic_order": "none"}, "notes_on_the_results": {"notes": ["Within 1.5 eV of the Fermi level the density of states, per eV and atom and averaged over about 0.1 eV, is highest (2.63) at −0.80 eV. It stays above half of that from −1.78 to −0.53 eV, which reaches beyond those 1.5 eV. Within 1.5 eV of the Fermi level it is lowest (0.34) at the upper end of that range."]}, "run_times": {"this_property": ["Our DFT code, r²SCAN single point with density of states (6 atoms, 9×9×9 k-mesh, 17×17×17 k-mesh for the density of states): 16 s on 16 vCPUs (AMD EPYC)."]}}